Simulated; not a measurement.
{"formula": "ScN", "space_group": "Fm-3m", "property": "a structure, formation energy and energy above competing phases from up to four learned potentials", "method": {"name": "a look by learned potentials, starting from the crystal as relaxed in r²SCAN", "program": "UPET 0.3.1; MACE 0.3.16; ASE 3.30", "run_in": "the learned potential PET-MAD", "as_run": ["Learned potentials relaxed the crystal again, with its symmetry kept, so the structure and all values here come from their relaxations and not from DFT's. They give no moments and no gap. This is PET-MAD's structure."], "in_general": "Up to four learned potentials, and not DFT, relax the crystal, its elements and its likeliest competing phases: PET-MAD 1.6 and PET-OMATPES, which learned r²SCAN, and PET-OMat and MACE-MPA-0, which learned PBE. The first that suits it gives the values. None has dispersion or tells magnetic orders apart. For nine in ten dense, nonmagnetic crystals, volume was within 1% of r²SCAN's, and energy above competing phases within 25 meV per atom. ASE relaxes each structure, and our own scripts compare their energies. A gas is taken as a solid, with a fixed correction to r²SCAN's gas in the potentials that learned that functional."}, "notes": ["potential | learned from | space group | volume (Å³ per atom) | formation energy (eV per atom) | height above the lowest mixture (meV per atom)", "Fixed settings of the potentials' relaxations of a crystal and its competing phases, unless a run says otherwise: BFGS moves the atoms and the cell together, in steps of up to 0.15 Å, until the forces are under 0.003 eV/Å or ten energies in a row lie within 0.04 meV per atom. It stops after 300 steps, or fewer in a cell of over 20 atoms, and has then settled only if its energy moved by under 2 meV per atom in the last fifth of those steps."], "values": {"volume_in_a_learned_potential_at_its_own_relaxed_structure_in_Å³_per_atom": 11.22, "formation_energy_in_a_learned_potential_at_its_own_relaxed_structures_in_eV_per_atom": -2.204, "energy_above_competing_phases_in_a_learned_potential_at_its_own_relaxed_structures_in_meV_per_atom": -292}, "structure": {"cell": {"a": 4.498}, "sites": [["Sc", "4a", 0, 0, 0], ["N", "4b", 0.5, 0.5, 0.5]], "relaxed_in": "r²SCAN", "starting_structure": "a measured one from the Crystallography Open Database"}, "notes_on_the_results": {"notes": ["Learned potentials relaxed the crystal again, with its symmetry kept, so the structure and all values here come from their relaxations and not from DFT's. They give no moments and no gap. This is PET-MAD's structure.", "Relaxed ScN: space group Fm-3m, 2 atoms in the primitive cell, 11.22 Å³ per atom, 4.36 g/cm³", "{\"group\": \"Fm-3m\", \"cell\": {\"a\": 4.478}, \"sites\": [[\"Sc\", \"4a\", 0, 0, 0], [\"N\", \"4b\", 0.5, 0.5, 0.5]]}", "Neighbours: Sc has 6 N at 2.24 Å and 12 Sc at 3.17 Å [ScN₆ octahedron]. N has 6 Sc at 2.24 Å.", "PET-MAD | r²SCAN | Fm-3m | 11.22 | −2.204 | −292", "PET-OMATPES | r²SCAN | Fm-3m | 11.47 | −2.157 | −282", "PET-OMat | PBE | Fm-3m | 11.53 | −1.914 | −242", "MACE-MPA-0 | PBE | Fm-3m | 11.51 | −1.906 | −240", "Each potential's energies are on its own scale. It relaxed the elements too, and the listed phase that was likeliest to compete: one compound of another formula. In PET-MAD the energy above these competing phases is −292 meV per atom, which is the height above the mixture.", "In each potential, the lowest mixture is 94% Sc₃₉N₃₄ (from the Materials Project, space group P-3m1) and 6% elemental N (based on a solid in space group Pa-3, relaxed from P2_13), by atoms.", "Relaxing the crystal took 2 steps in PET-MAD, 2 steps in PET-OMATPES (from PET-MAD's result), 2 steps in PET-OMat and 2 steps in MACE-MPA-0."]}, "run_times": {"this_calculation": ["The learned potentials MACE-MPA-0, PET-MAD, PET-OMat and PET-OMATPES, relaxation in each, 6 runs: from 14 s (2 atoms) to 85 s (73 atoms) on 4 vCPUs, summing to 3.1 min."]}}